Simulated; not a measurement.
{"formula": "Rb2MnFeCl6", "space_group": "Immm", "property": "orbital make-up of the electronic states", "method": {"name": "r²SCAN+U+rVV10 (U = 1.7 eV on Mn and 2.5 eV on Fe), with Löwdin's projections of the states", "program": "our DFT code", "known_error": "In our tests on eleven compounds of Cr to Ni, VASP's U, which acts on other orbitals than our DFT code's, gave the d states 1 to 9 points more of the valence edge, in one made the lowest empty state another band's, and moved the d states' centre up by up to 0.4 eV and the anion's p down by up to 0.6 in the five where those were compared, while another choice of orbitals often changes a share by 10 to 60% of itself."}, "notes": ["Our DFT code projects the states on free atoms' orbitals, made orthogonal by Löwdin's method, and our own script averages over energy, so counts and shares are approximate.", "A shell's centre is the mean energy of the middle 80% of its filled states, over all its element's atoms, and its marks are the means around their 10% and 90% points. Its count includes its share of the bonds, so a formally empty shell has one too.", "Energies are from the valence-band top, and states are counted down to −12 eV, or −17 for Rb 4p and Cl 3p. A shell may have gaps between its marks, so its centre is a mean and needn't be a level. Weight in a distant band can pull a mark far out, and the centre too.", "The U lowers the filled states of the shell that it acts on and raises the empty ones, so these figures depend on its size.", "The shares of the highest filled and the lowest empty state are means over any states that are degenerate with them. Those within 0.3 eV can differ, since a flatter band nearby can outweigh that state.", "The rest of the states lies in shells that aren't named, such as most elements' outer s, or in no orbital, as between the atoms. Most metals' empty p shells aren't projected on, so their neighbours' counts and shares take in part of that weight.", "These states are calculated without spin–orbit coupling, which would split Rb 4p.", "The remaining notes are on the crystal's structure and ground state.", "In our tests on five chlorides and bromides, the gap in r²SCAN with a U was up to 1.5 eV too narrow.", "r²SCAN+U+rVV10 can choose the wrong magnetic order, or give one to a crystal that really has none.", "With a U, an order of the d orbitals can distort a crystal far more than it really does."], "caution": "The crystal's structure or ground state is in some doubt; see the notes after the results.", "values": {"filled_shells": {"Rb 4p": {"electrons_per_atom": 6.0, "centre_eV": -9.54, "lower_mark_eV": -9.6, "upper_mark_eV": -9.5}, "Mn 3d": {"electrons_per_atom": 5.2, "centre_eV": -3.11, "lower_mark_eV": -4.5, "upper_mark_eV": -1.1}, "Fe 3d": {"electrons_per_atom": 6.2, "centre_eV": -3.57, "lower_mark_eV": -5.3, "upper_mark_eV": -0.4}, "Cl 3p": {"electrons_per_atom": 5.7, "centre_eV": -2.47, "lower_mark_eV": -4.5, "upper_mark_eV": -1.3}}, "shares_within_0.3_eV_of_the_valence_band_top_percent": {"Fe 3d": 82, "Cl 3p": 17, "the rest": 1}, "shares_within_0.3_eV_of_the_conduction_band_bottom_percent": {"Fe 3d": 90, "Cl 3p": 5, "the rest": 6}, "shares_of_the_highest_filled_state_percent": {"Fe 3d": 79, "Cl 3p": 21}, "shares_of_the_lowest_empty_state_percent": {"Fe 3d": 89, "Cl 3p": 2, "the rest": 9}, "other_spins_edge_below_the_valence_band_top_eV": 0.97, "other_spins_edge_above_the_conduction_band_bottom_eV": 1.07, "top_and_bottom_have_opposite_spins": false}, "structure": {"cell": {"a": 7.012, "b": 7.061, "c": 9.996}, "sites": [["Rb", "4i", 0, 0, 0.2509], ["Mn", "2b", 0, 0.5, 0.5], ["Fe", "2d", 0.5, 0, 0.5], ["Cl", "4j", 0.5, 0, 0.2501], ["Cl", "8n", 0.2467, 0.2522, 0]], "relaxed_in": "r²SCAN+U+rVV10 (U = 1.7 eV on Mn and 2.5 eV on Fe)", "starting_structure": "a calculated one from the Alexandria database"}, "ground_state": {"method": "r²SCAN+U+rVV10", "program": "our DFT code", "energy_above_hull_meV_per_atom": 4, "magnetic_order": "ferrimagnetic"}, "notes_on_the_results": {"notes": ["The highest energy at which Rb 4p holds most of the states is −9.43 eV, and the next band begins 3.60 eV above that.", "The remaining notes are on the crystal's structure and ground state.", "The crystal's structure is within 0.1 Å of space group Fm-3m.", "The crystal's relaxation began in space group Fm-3m with 10 atoms in the primitive cell, and didn't keep that symmetry.", "The electrons with a U may settle in several states, and this is the lowest that a search found in this cell."]}, "run_times": {"this_property": ["Our DFT code, r²SCAN+U+rVV10 single point with density of states (10 atoms, 5×5×5 k-mesh, 11×11×11 k-mesh for the density of states, spin-polarised): 64 s on 16 vCPUs (Intel Xeon)."]}}